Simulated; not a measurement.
{"formula": "NaAgCrCl6", "space_group": "C2", "property": "refractive index and optical absorption", "method": {"name": "r²SCAN+U by independent particles, moved to HSE06's gap, without excitons, local fields, phonons or spin–orbit coupling", "program": "dft", "known_error": "We have no test on magnets, and in our tests on 54 other crystals with direct gaps over 1.2 eV, it missed the refractive index measured below the gap by 3% on average."}, "notes": ["HSE06 can hold up moments and open a false gap in a compound that is really a metal, as many with one d electron or a mixed valence are.", "The onsets share the error of HSE06's gap. In our tests on 44 magnetic insulators of 3d metals, HSE06 missed the measured gap, mostly an edge of absorption, by 0.7 eV on average, and was usually too wide.", "The remaining notes are on the crystal's structure and ground state.", "r²SCAN+U can choose the wrong magnetic order, or give one to a crystal that really has none."], "caution": "Some of these results are doubtful; see the notes after them.", "values": {"refractive_index_at_long_wavelengths": 2.05, "electronic_permittivity": 4.23, "refractive_index_at_589_nm": 2.63, "refractive_index_at_589_nm_by_polarisation": {"at 26° from c": 1.91, "at 29° from a": 2.35, "along b": 3.64}, "birefringence_at_long_wavelengths": 0.387, "birefringence_at_589_nm": 1.728, "abbe_number": null, "onset_of_direct_absorption_at_1_per_μm_eV": 1.45, "onset_above_band_gap_eV": 0.02, "onset_of_direct_absorption_at_10_per_μm_eV": 2.13, "direct_absorption_at_589_nm_per_μm": 6.5, "efficiency_of_an_ideal_solar_cell_0.5_μm_thick_by_direct_absorption_percent": 29.5}, "structure": {"cell": {"a": 6.636, "b": 10.758, "c": 6.085, "beta": 93.45}, "sites": [["Na", "2a", 0, 0, 0], ["Ag", "2b", 0, 0.6672, 0.5], ["Cr", "2b", 0, 0.3293, 0.5], ["Cl", "4c", 0.1357, 0.4918, 0.7333], ["Cl", "4c", 0.1494, 0.1853, 0.74], ["Cl", "4c", 0.2042, 0.8294, 0.7052]], "relaxed_in": "r²SCAN+U (U = 1 eV on Cr)", "starting_structure": "a calculated one from the Alexandria database"}, "ground_state": {"method": "r²SCAN+U", "program": "dft", "energy_above_hull_meV_per_atom": 32, "magnetic_order": "antiferromagnetic"}, "notes_on_the_results": {"notes": ["Every transition is moved up by 0.93 eV, which makes the least direct gap 1.45 eV, as in HSE06. The band gap in HSE06 is 1.43 eV, and without phonons nothing is absorbed between the two.", "The transition across r²SCAN+U's least direct gap is forbidden or nearly so: its Kane energy 2|p|²/m is under 0.01 eV. No transition at that point up to 3.0 eV higher has a mean Kane energy of 1 eV.", "The polarisations' onsets lie close together: their spread, from where one reaches 1 per μm to where all do, is 0.01 eV.", "Up to 8 eV, the mean ε₂, smoothed by 0.1 eV, has 6 peaks, of which the lowest in energy and the most prominent are 1.0 at 1.7 eV, 2.7 at 2.2 eV, 2.9 at 5.8 eV and 2.0 at 7.1 eV.", "Light of 589 nm lies above the direct gap, so the index there is the real part of a complex one, which we haven't tested and which can change fast with the wavelength. The mean index doesn't rise from 656 nm to 486, where it is 2.17 and 1.99, so it has no Abbe number.", "The mean indices, the absorption, its onsets and the efficiency are from n and k averaged over the three principal polarisations, whose permittivities are the eigenvalues of the complex tensor. The electronic permittivity is the mean of those eigenvalues in the static limit, and so needn't be the mean index squared. At 589 nm the three polarisations have indices of 1.91, 2.35 and 3.64, and coefficients 4πk/λ of 1.1, 3.5 and 15 per μm. Where the polarisations differ much, a real film or powder can be far from their mean, depending on its grains' size and orientation.", "Sunlight (AM1.5G) offers 31.7 mA/cm² above the band gap of 1.43 eV, of which a film 500 nm thick on a mirror, with no reflection at its front, absorbs 28.4. With only the radiative loss of a perfect absorber with that gap, a film's efficiency would be 29.5%. That is as uncertain as the absorption near the edge.", "The shift exceeds the gap that it corrects, so the strength of the absorption near the edge is uncertain. Where that absorption is strong, the index is uncertain too, even at long wavelengths. In a magnet one shift for all transitions is crude, and those within an ion's own shell, which colour many such crystals, are missing.", "The remaining notes are on the crystal's structure and ground state.", "The crystal's relaxation began in space group P312 with 9 atoms in the primitive cell, and didn't keep that symmetry.", "Against the structure on which the magnetic orders were first compared, the lowest one's relaxation strains the crystal by up to 5.5% and shifts atoms by up to 0.15 Å.", "The crystal has moments on Ag, which has no U, and in our tests on such compounds the gap in r²SCAN+U was typically a third of HSE06's."]}, "run_times": {"this_property": ["HSE06 single point with band energies (36 atoms, 12 k-points, bands at 8 k-points, spin-polarised): 4.2 min on 32 vCPUs (Intel Xeon).", "r²SCAN+U single point with independent-particle optics (36 atoms, 192 k-points, 347 bands, k·p interpolation between the k-points, spin-polarised): 21 min on 16 vCPUs (Intel Xeon).", "r²SCAN+U single point with independent-particle optics (36 atoms, 192 k-points, 1 k-point for the optics, 73 empty bands, spin-polarised): 9.4 min on 16 vCPUs (Intel Xeon).", "Together these used 10 vCPU-hours."]}}